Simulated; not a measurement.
{"formula": "RbZn4As3", "space_group": "P4/mmm", "property": "phonon spectrum", "method": {"name": "harmonic phonons by finite displacements in r²SCAN", "program": "The DFT code for the forces and phonopy 4.13 for the interpolation, with our own scripts for the force constants and sums", "known_error": "In our tests of r²SCAN on insulators without moments, the highest optical frequency at Γ, without any longitudinal shift, was typically 1.3% from the measured one (91 crystals) and the entropy at 298 K 1.2% (62), with nine in ten within about 6 and 4%, but one soft polar mode was 30% too low."}, "notes": ["The force constants are from frozen waves at 6 distinct wavevectors, on a superlattice that is at least 8 Å across. The softest waves were calculated again with more k-points.", "On a superlattice under 10 Å across the displacements may be off by 5% or more, since it has few of the long waves on which they rest.", "The sums over the modes are given whether or not the crystal survives to each temperature, and leave out anharmonicity and thermal expansion.", "An instability between the calculated wavevectors could be missed, as could a weak one to a uniform strain.", "The Debye temperature is that of a Debye spectrum with the same mean frequency, and can lie far from the usual one, which rests on the sound waves.", "The dispersion's lines are in the reciprocal axes of the conventional cell, and run from Γ up to the wave that doubles the primitive cell. A point with * is interpolated, which is least sure for the lowest branches, and can make a real mode imaginary. On a superlattice under 10 Å across, a low mode with * can be off by half or more, as one was in our test of HfVGe. Without the LO–TO splitting, its longitudinal modes may be too low at ζ = 0, and any interpolated point is less sure."], "caution": "Some of these results are doubtful; see the notes after them.", "structure": {"cell": {"a": 4.147, "c": 10.429}, "sites": [["Rb", "1a", 0, 0, 0], ["Zn", "4i", 0, 0.5, 0.3426], ["As", "1b", 0, 0, 0.5], ["As", "2h", 0.5, 0.5, 0.2109]], "relaxed_in": "r²SCAN", "starting_structure": "a measured one from the Crystallography Open Database"}, "values": {"has_imaginary_modes": false, "highest_frequency_cm-1": 237, "optical_frequencies_at_gamma_cm-1": [38, 38, 55, 55, 61, 61, 71, 98, 106, 109, 109, 109, 109, 129, 191, 202, 202, 203, 203, 219, 233], "frequencies_at_zone_boundary_cm-1": {"Z": [19, 19, 38, 39, 39, 46, 46, 65, 65, 70, 98, 109, 109, 109, 109, 114, 129, 191, 203, 203, 203, 203, 231, 233], "X": [39, 42, 44, 49, 54, 59, 66, 76, 81, 99, 99, 114, 119, 128, 136, 143, 165, 179, 195, 200, 200, 207, 222, 223], "R": [40, 44, 47, 50, 54, 59, 66, 69, 76, 98, 107, 114, 119, 128, 135, 145, 167, 178, 195, 200, 200, 208, 221, 224], "M": [48, 50, 50, 57, 73, 73, 75, 75, 82, 83, 101, 132, 132, 133, 166, 166, 175, 175, 185, 185, 192, 192, 231, 237], "A": [48, 50, 50, 58, 70, 70, 78, 78, 82, 84, 101, 131, 132, 133, 166, 166, 174, 176, 185, 185, 192, 192, 233, 234]}, "dispersion_cm-1": {"(ζ, 0, 0)": {"ζ = 0": [0, 0, 0, 38, 38, 55, 55, 61, 61, 71, 98, 106, 109, 109, 109, 109, 129, 191, 202, 202, 203, 203, 219, 233], "ζ = 1/8*": [17, 20, 37, 41, 53, 54, 61, 61, 70, 78, 95, 104, 109, 110, 110, 112, 137, 190, 201, 202, 203, 204, 219, 230], "ζ = 1/4*": [34, 37, 47, 49, 53, 60, 62, 66, 87, 91, 92, 107, 111, 114, 118, 124, 155, 186, 195, 201, 202, 204, 220, 227], "ζ = 3/8*": [43, 43, 46, 47, 51, 59, 65, 78, 79, 97, 97, 113, 117, 121, 135, 135, 172, 174, 193, 200, 201, 206, 222, 224], "ζ = 1/2": [39, 42, 44, 49, 54, 59, 66, 76, 81, 99, 99, 114, 119, 128, 136, 143, 165, 179, 195, 200, 200, 207, 222, 223]}, "(ζ, ζ, 0)": {"ζ = 0": [0, 0, 0, 38, 38, 55, 55, 61, 61, 71, 98, 106, 109, 109, 109, 109, 129, 191, 202, 202, 203, 203, 219, 233], "ζ = 1/8*": [23, 32, 47, 52, 57, 58, 65, 70, 71, 80, 92, 101, 109, 110, 111, 125, 139, 189, 199, 201, 201, 204, 219, 229], "ζ = 1/4*": [49, 55, 56, 59, 68, 68, 74, 75, 79, 93, 101, 112, 114, 115, 135, 149, 151, 180, 191, 197, 197, 198, 224, 229], "ζ = 3/8*": [56, 57, 57, 60, 67, 70, 71, 74, 80, 91, 106, 125, 126, 128, 159, 161, 167, 174, 188, 190, 191, 193, 230, 234], "ζ = 1/2": [48, 50, 50, 57, 73, 73, 75, 75, 82, 83, 101, 132, 132, 133, 166, 166, 175, 175, 185, 185, 192, 192, 231, 237]}, "(0, 0, ζ)": {"ζ = 0": [0, 0, 0, 38, 38, 55, 55, 61, 61, 71, 98, 106, 109, 109, 109, 109, 129, 191, 202, 202, 203, 203, 219, 233], "ζ = 1/8*": [7, 7, 14, 38, 38, 53, 53, 62, 62, 71, 98, 107, 109, 109, 109, 109, 129, 191, 202, 202, 203, 203, 221, 233], "ζ = 1/4*": [13, 13, 26, 38, 38, 50, 50, 64, 64, 71, 98, 109, 109, 109, 109, 110, 129, 191, 203, 203, 203, 203, 224, 234], "ζ = 3/8*": [18, 18, 35, 39, 39, 47, 47, 65, 65, 70, 98, 109, 109, 109, 109, 113, 129, 191, 203, 203, 203, 203, 228, 234], "ζ = 1/2": [19, 19, 38, 39, 39, 46, 46, 65, 65, 70, 98, 109, 109, 109, 109, 114, 129, 191, 203, 203, 203, 203, 231, 233]}}, "density_of_states": {"bin_width_cm-1": 20, "percent_of_modes": [0, 2, 15, 18, 8, 10, 9, 4, 6, 13, 6, 8]}, "mean_frequency_cm-1": 123, "mean_frequency_by_element_cm-1": {"Rb": 63, "Zn": 122, "As": 143}, "debye_temperature_of_the_mean_frequency_K": 235, "widest_gap_cm-1": 11, "branch_groups": [{"branches": 22, "range_cm-1": [0, 208], "kinetic_energy_percent": {"Zn": 49, "As": 37, "Rb": 14}}, {"branches": 2, "range_cm-1": [219, 237], "kinetic_energy_percent": {"Zn": 56, "As": 44}}], "zero_point_energy_meV_per_atom": 22.8, "vibrational_free_energy_meV_per_atom": {"50 K": 22, "100 K": 15, "200 K": -12, "298 K": -50, "600 K": -211, "1000 K": -484}, "vibrational_entropy_J_per_K_mol_atoms": {"50 K": 7.1, "100 K": 17.7, "200 K": 32.5, "298 K": 42.0, "600 K": 59.1, "1000 K": 71.7}, "isochoric_heat_capacity_J_per_K_mol_atoms": {"50 K": 11.4, "100 K": 19.0, "200 K": 23.1, "298 K": 24.1, "600 K": 24.7, "1000 K": 24.9}, "isochoric_specific_heat_at_298_K_J_per_g_K": 0.337, "mean_on_site_force_constant_N_per_m": {"Rb": 21, "Zn": 70, "As": 107}, "rms_displacement_along_one_axis_at_298_K_Å": {"Rb": 0.158, "Zn": 0.132, "As": 0.117}, "rms_displacement_along_one_axis_at_0_K_Å": {"Rb": 0.057, "Zn": 0.053, "As": 0.046}, "rms_displacement_by_axis_at_298_K_Å": {"Rb": {"c": 0.16, "perpendicular to c": 0.158}, "Zn": {"c": 0.149, "perpendicular to c": 0.123}, "As": {"c": 0.114, "perpendicular to c": 0.119}}}, "ground_state": {"method": "r²SCAN", "program": "dft", "energy_above_hull_meV_per_atom": 0, "magnetic_order": "none"}, "notes_on_the_results": {"notes": ["With so small a gap the electrons are smeared by 0.15 eV, as a metal's are, which can put some of them across it.", "The band gap in r²SCAN is too small for Born charges, so the LO–TO splitting is left out near Γ, and the top of each band of modes may be too low. So may the highest frequency, and any gap between the bands may be too wide or not be real.", "The zone's boundary is listed only where a wave doubles the cell. The softest mode there has 57% of its kinetic energy on Zn and 43% on As, and moves the atoms mostly perpendicular to c. As moves furthest.", "The remaining notes are on the crystal's structure and ground state.", "Learned potentials relaxed some other structures of this formula and put them higher, and DFT didn't calculate them, so one may still be lower.", "In r²SCAN, a gap as narrow as this crystal's is often half the real one, or less."]}, "run_times": {"this_property": ["r²SCAN single point (8 atoms, 576 k-points): 18 s on 4 vCPUs (AMD EPYC).", "r²SCAN single point, 29 runs: from 14 s (8 atoms, 1,536 k-points) to 2.4 min (16 atoms, 768 k-points) on 16 vCPUs, summing to 27 min.", "phonopy, phonon spectrum and thermal properties from given force constants (8 atoms): 1 s on 4 vCPUs (AMD EPYC).", "phonopy, phonon density of states from given force constants (8 atoms): 2 s on 4 vCPUs (AMD EPYC).", "phonopy, phonon dispersion from given force constants (8 atoms): 1 s on 4 vCPUs (AMD EPYC).", "Together these used 7.3 vCPU-hours."]}}